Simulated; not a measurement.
{"formula": "La5Ru2Sn", "space_group": "I4/mcm", "property": "surface energy and work function", "of": {"face": "(0 0 1)", "termination": "half a plane of Sn, with 2 La at 1.71 Å beneath it as cut"}, "method": {"name": "r²SCAN on a slab", "program": "dft", "known_error": "In our r²SCAN tests, work functions were 0.2 eV too low on average and up to 0.7 (37 faces of 16 crystals), and five elements' mean surface energies within 21% of measurement; compounds' are untested."}, "notes": ["The surface stress is rough: in our test on one face of a metal, it went from 0.8 to 1.9 N/m with the mesh and the thickness.", "The cut leaves half of one plane on each side, and a face that ends in a whole plane can have very different values.", "The cut breaks 15.5 La–Sn (3.46 to 3.58 Å) and 6.2 La–La (3.96 Å) bonds per nm², for the two new faces together.", "The slab is bare and stoichiometric. A learned potential (PET-OMat) chose its cut and starting positions, from which r²SCAN relaxed it. A reconstruction may have been missed, and no other thickness was tried.", "The values leave out spin–orbit coupling."], "structure": {"cell": {"a": 8.04, "c": 14.301}, "sites": [["La", "4c", 0, 0, 0], ["La", "16l", 0.162, 0.662, 0.1305], ["Ru", "8h", 0.3509, 0.8509, 0], ["Sn", "4a", 0, 0, 0.25]], "relaxed_in": "r²SCAN", "starting_structure": "a calculated one from the Alexandria database", "slab": {"atoms": 32, "thickness_A": 14.3, "surface_cell": {"a": 8.04, "b": 8.04, "gamma": 90.0}}}, "values": {"surface_energy_J_per_m2": 0.77, "work_function_eV": 3.83, "tensile_surface_stress_averaged_over_directions_N_per_m": 0.3, "outer_atoms_move_out_from_slab_middle_A": {"Sn": -0.13}}, "ground_state": {"method": "r²SCAN", "program": "dft", "energy_above_hull_meV_per_atom": 30, "magnetic_order": "none"}, "notes_on_the_results": {"notes": ["Another cut of this face gives 0.81 J/m², as the mean of its two sides."]}, "run_times": {"this_property": ["The learned potential PET-OMat, first guess at the structure, which DFT may not use (16 atoms): 10 s on 4 vCPUs (AMD EPYC).", "The learned potential PET-OMat, screening and relaxations of candidate slabs, 3 runs (at most 112 atoms): from 78 s (1 face) to 6.2 min (13 faces) on 16 vCPUs (AMD EPYC), summing to 9.2 min.", "r²SCAN relaxation in a fixed cell, 7 runs (cell with vacuum): from 40 s (32 atoms, 16 k-points, 8 steps) to 8.3 min (64 atoms, 12 k-points, 10 steps) on 16 vCPUs, summing to 18 min.", "r²SCAN single point, 11 runs: from 23 s (32 atoms, 49 k-points, cell with vacuum) to 4.2 min (32 atoms, 240 k-points) on 16 vCPUs, summing to 19 min.", "Together these used 12 vCPU-hours.", "These runs were for 7 cuts of its faces together."]}}